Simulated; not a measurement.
{"formula": "GdOI", "space_group": "P4/nmm", "property": "magnetic ground state among collinear orders", "method": {"name": "r²SCAN+rVV10", "program": "dft", "known_error": "On compounds whose moments are Gd's in our tests, it told rightly whether a magnet has a net moment or is an antiferromagnet in 74 of 88, and gave a net moment to 14 of the 68 antiferromagnets. Its competing phases and elements may have used any of our builds. Put on one zero, their energies agreed within 0.13 meV per atom in nine of ten, but about one magnetic run in fifty ended in another state."}, "notes": ["The moments are spins alone, and a site's is that within a sphere whose radius is about 0.4 of its atom's shortest bond.", "The values with spin–orbit coupling rest on a further run, with no atom moved and the spins started along c. All the others leave it out.", "The gap in r²SCAN+rVV10 is typically 20 to 30% too narrow, by our tests.", "With spin–orbit coupling a gap in r²SCAN+rVV10 is usually too narrow, so it needn't be nearer the real one than the gap without."], "caution": "Some of these results are doubtful; see the notes after them.", "values": {"magnetic_order": "antiferromagnetic", "kind_of_order_is_decided_in_this_method": true, "net_moment_μB_per_formula_unit": 0.0, "site_moments_μB": {"Gd": [6.85, -6.85]}, "with_spin_orbit": {"sizes_of_spin_moments_μB": {"Gd": 6.83}}, "without_it_on_the_same_k_points": {"sizes_of_spin_moments_μB": {"Gd": 6.85}}, "list_of_orders": [{"order": "the ground state's order (spins opposed in all of the Gd–Gd pairs at 3.59 Å, none at 3.96 Å and all at 7.49 Å)", "energy_meV_per_magnetic_atom": -5.1}, {"order": "spins opposed in all of the Gd–Gd pairs at 3.59 Å, none at 3.96 Å and none at 7.49 Å", "energy_meV_per_magnetic_atom": -5.1}, {"order": "spins opposed in half of the Gd–Gd pairs at 3.59 Å, all at 3.96 Å and half at 7.49 Å", "energy_meV_per_magnetic_atom": -4.5}, {"order": "spins opposed in half of the Gd–Gd pairs at 3.59 Å, half at 3.96 Å and half at 7.49 Å", "energy_meV_per_magnetic_atom": -3.6}, {"order": "parallel spins", "energy_meV_per_magnetic_atom": 0}]}, "structure": {"origin_choice": 2, "cell": {"a": 3.964, "c": 9.193}, "sites": [["Gd", "2c", 0.25, 0.25, 0.122], ["O", "2a", 0.75, 0.25, 0], ["I", "2c", 0.25, 0.25, 0.6741]], "relaxed_in": "r²SCAN+rVV10", "starting_structure": "a calculated one from the Alexandria database"}, "ground_state": {"method": "r²SCAN+rVV10", "program": "dft", "energy_above_hull_meV_per_atom": 0}, "notes_on_the_results": {"notes": ["By their coarse meshes of k-points, the list's energies can be several meV off.", "Learned potentials relaxed some other structures of this formula and put them higher, and DFT didn't calculate them, so one may still be lower.", "Spins are opposed in all of the Gd–Gd pairs at 3.59 Å and in none at 3.96 Å. The spins form alternating (001) layers, 2.2 to 7.0 Å apart.", "This is the lowest state found from 12 collinear starts. The list's distances and energies, per Gd, are from rougher runs with fewer k-points, on the structure relaxed from parallel spins. With the two compared states relaxed and with the full k-points, this state lies 5.2 meV per Gd below parallel spins. The list leaves out further states, from −2.3 up."]}}